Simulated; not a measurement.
{"formula": "Cu2SiSeS2", "space_group": "Imm2", "property": "point defect", "of": {"defect": "Mg on Cu's site"}, "method": {"name": "HSE06 supercell at one k-point, with the atoms held where r²SCAN left them after a search in PBEsol, and corrected for its size", "program": "VASP 6.6.1, with our DFT code for the band gap and the permittivities, and pydefect 0.10.1 for the correction", "known_error": "Twenty donors' levels were 0.13 eV from measured ones on average, but the eight deeper than 0.1 eV were 0.3 off and the worst 1.2."}, "notes": ["Charges from +1 to −1 were calculated, in a supercell of 54 atoms whose images lie 11.1 Å apart. There, at one mean-value k-point, away from Γ, VASP relaxed nine defect structures with PBEsol, and then, with r²SCAN, the best at each charge that the defect held. A relaxation stops, often at its first step in the second functional, once it is predicted to gain under 4 meV more in the first or 8 meV in the second, and that gain is counted. One that runs out of steps may have up to 50 meV left. The size correction (after Kumagai and Oba) uses a static permittivity of 9.8 to 12.5 by axis.", "Only the nearest neighbours are listed, so longer bonds may be left out.", "A shallow level's depth isn't the hybrid's own, since the model takes its mass and permittivity from the study in r²SCAN.", "The remaining notes are on the crystal's structure and ground state.", "r²SCAN puts Cu's and Ag's filled d levels too high, so such a compound's gap is typically 0.6 to 1.1 eV too narrow, and can close."], "caution": "Some of these results are doubtful; see the notes after them.", "structure": {"cell": {"a": 3.745, "b": 11.056, "c": 5.371}, "sites": [["Cu", "4d", 0, 0.3252, 0], ["Si", "2a", 0, 0, 0.0602], ["Se", "2b", 0, 0.5, 0.2856], ["S", "4d", 0, 0.1631, 0.2632]], "relaxed_in": "r²SCAN", "starting_structure": "a calculated one, made by putting other elements into a structure from the Materials Project or the Crystallography Open Database and relaxing it with the learned potential PET-OMat"}, "values": {"host_band_gap_eV": 1.26, "stable_charges": [1, 0], "transition_levels": [{"charges": "+1/0", "above_valence_band_eV": 1.22, "below_conduction_band_eV": 0.04, "kind": "shallow donor"}]}, "ground_state": {"method": "r²SCAN", "program": "our DFT code", "energy_above_hull_meV_per_atom": 5, "magnetic_order": "none"}, "notes_on_the_results": {"notes": ["VASP then ran HSE06 on three of the defect's structures and on the perfect cell, with the atoms held. Those are the states that were stable in r²SCAN or might become so, and the hybrid hasn't tested any other charge. The valence-band top is the perfect cell's highest level, moved by r²SCAN's step from its k-point to the true top, and the gap of 1.3 eV is HSE06's by our DFT code.", "As the Fermi level rises through the gap, the defect's charge goes from +1 to 0. (+1/0) is shallow: no deeper state of its electron was found, and a hydrogen-like model with a calculated band mass of 0.35 free-electron masses binds it by roughly 0.042 eV. No negative state was found to be stable in the gap (though −1 misses by only 0.02 eV).", "Counting from the valence-band top, the study from r²SCAN's energies, in the same gap, has (+1/0) shallow, about 0.042 eV from the conduction-band bottom by a hydrogen-like model.", "At a charge of +1, it has 3 S at 2.38 Å and 1 Se at 2.55 Å, where Cu had 3 S at 2.27 Å and 1 Se at 2.47 Å.", "In HSE06 some of the charge is in a band at a charge of 0, so that state is left out.", "At a charge of −1 the extra electrons spread widely from each of the search's usual starting structures that settled in PBEsol, whose conduction band lies too low. So four distorted starting structures were relaxed again at a k-point where that band lies 0.83 eV higher. The lowest structure that kept those electrons localised was relaxed in r²SCAN at the usual k-point, and kept them there too.", "These further numbers aren't settled. A state at a charge of 0 isn't counted, since some of the charge is in a band. If it is counted, then by HSE06's own states, at +1, 0 and −1, (+1/0) lies 0.25 eV inside the conduction band. The energy of so spread an electron depends on the cell. At its one k-point, the perfect crystal's lowest empty level lies 0.69 eV above the conduction-band bottom, and the electron gains up to 0.13 eV by exchange with itself.", "Another form of this crystal is 5 meV per atom lower, so this one may be unstable to a distortion that this supercell can't hold."]}, "run_times": {"this_property": ["Our DFT code, r²SCAN single point (6 atoms, 72 k-points): 6 s on 4 vCPUs (Intel Xeon 6975P-C).", "Our DFT code, HSE06 single point with band energies (6 atoms, 135 k-points, bands at 1 k-point): 36 s on 16 vCPUs (AMD EPYC).", "Our DFT code, r²SCAN single point with band energies (6 atoms, 243 k-points, bands at 4 k-points): 10 s on 4 vCPUs (AMD EPYC).", "Our DFT code, r²SCAN DFPT Γ-point phonons, permittivity and Born charges with their ground state (6 atoms, 320 k-points, further k-points of its own for the field's response): 2.4 min on 4 vCPUs (Intel Xeon 6975P-C).", "pydefect, finite-size charge corrections, 15 runs: 2 to 3 s each on 4 vCPUs, summing to 32 s.", "Its runs, timed or not, include those on the perfect crystal, and the semilocal search for the defect's structures."]}}